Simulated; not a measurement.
{"formula": "Au8Ge3Bi3", "space_group": "C2/m", "property": "electric field gradients and quadrupole couplings", "method": {"name": "r²SCAN", "program": "dft", "known_error": "In our tests on 74 crystals, 83 quadrupole couplings of various elements lay typically 10% from the measured ones, and within 25% four times in five, though small ones can be far off."}, "notes": ["Spin–orbit coupling is left out, which can move the gradients at and beside Au and Bi. In our tests it moved some heavy elements' by next to nothing, and Bi's in Bi₂Se₃ by over half."], "caution": "Some of these results are doubtful; see the notes after them.", "values": {"sites": null}, "structure": {"cell": {"a": 16.344, "b": 4.25, "c": 9.921, "beta": 117.99}, "sites": [["Au", "4i", 0.1223, 0, 0.9045], ["Au", "4i", 0.1323, 0, 0.3652], ["Au", "4i", 0.3816, 0, 0.287], ["Au", "4i", 0.4719, 0, 0.8177], ["Ge", "2a", 0, 0, 0], ["Ge", "4i", 0.315, 0, 0.4723], ["Bi", "2c", 0, 0, 0.5], ["Bi", "4i", 0.2928, 0, 0.879]], "relaxed_in": "r²SCAN", "starting_structure": "a calculated one from the Alexandria database"}, "ground_state": {"method": "r²SCAN", "program": "dft", "energy_above_hull_meV_per_atom": 79, "magnetic_order": "none"}, "notes_on_the_results": {"notes": ["The gradients are for atoms at rest. Vzz is the tensor's principal value of largest size, in 10²¹ V/m², and η its asymmetry. C_Q is the size of eQVzz/h, for ²⁰⁹Bi, which has spin 9/2 and Q = −422 mb (arXiv:2503.19488). A site's number counts its element's sites in the structure's order. None is given as a value, since a gradient at Bi didn't settle.", "The gradient at Bi1 didn't settle, since its Vzz of about −5.08 changes by 1.37 on a coarser mesh of k-points.", "At Bi2, Vzz = +6.09 towards a neighbouring Au and η = 0.66, so ²⁰⁹Bi has C_Q = 62.2 MHz and its highest NQR line at 9.99 MHz. A coarser mesh of k-points changes it by 20%.", "By Löwdin's projections, Bi2's p orbital along the axis of Vzz holds 1.03 electrons, and the two across it 1.03 each on average. These counts move charge from anions to cations, so they compare only between sites with like neighbours, and to about 0.03 electron. In our tests an imbalance of under 0.2 electron followed the gradient poorly.", "Vzz at other sites: Au1 +11.8, Au2 +16.3 (with η = 0.84, so of unsure sign), Au3 +13.8, Au4 −8.40 (with η = 0.94, so of unsure sign), Ge1 +10.6, Ge2 +3.12 (with η = 0.90, so of unsure sign).", "At another element's site that isn't called unsure, a coarser mesh of k-points may change the gradient by up to a quarter, or by 0.04 × 10²¹ V/m² where it is small."]}, "run_times": {"this_property": ["r²SCAN single point with electric field gradients, 2 runs (14 atoms, 800 eV cutoff): 77 s (324 k-points) and 2.0 min (735 k-points) on 16 vCPUs (Intel Xeon).", "r²SCAN single point (14 atoms, 324 k-points): 48 s on 16 vCPUs (Intel Xeon).", "Together these used 66 vCPU-minutes."]}}